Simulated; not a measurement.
{"material": "amorphous Ge₄₃Sb₂₃Se₁₈Te₁₆", "family": "selector and phase-change alloys", "design": {"base": "Ge", "second": "Se", "second_percent": 18, "third": "Sb", "third_percent": 23, "fourth": "Te", "fourth_percent": 16}, "nominal_atomic_percent": {"Ge": 43.0, "Sb": 23.0, "Se": 18.0, "Te": 16.0}, "method": "One cell of this glass, which learned potentials quenched from the melt and DFT then relaxed. One cell's values scatter about the glass's. The melts were cooled under a load, which was chosen to bring six trial glasses near their measured densities. So fast a quench leaves more disorder than a real glass has, and the composition may really crystallise or unmix. VASP then calculated the cells in r²SCAN+rVV10 at one k-point, without spin. A cell counts as relaxed if no force is over 0.15 eV/Å. A learned potential proposes how the ions follow a strain or a field, and directions in which it slides are pinned. That can leave one cell's modulus a fifth too high. The moduli are Voigt's averages, an upper bound. Neighbours are counted within 0.4 Å of the sum of their covalent radii but not across four-membered rings, and their means are over the atoms. The mean bond length averages each kind of bond's median. The formation energy is from the elements' crystals and molecules, whose runs had their own cutoff and k-meshes, with no correction. The electrons' responses are plain r²SCAN's. The spectrum is of independent electrons on a finer mesh, with the empty bands raised by HSE06's shift. Tauc's line is fitted where α is 100,000 to 400,000 per cm. The index is at 1550 nm, from that spectrum alone. The index leaves out the defects' absorption, below the Tauc gap or under 0.25 eV in r²SCAN. A nearly gapless cell's index can be a fifth from the others'.", "check_against_measurements": {"summary": "Against measurements on chalcogenide films and glasses, this method's mean error, and its root-mean-square error in a change, were: density 3% low and 4% (32 cases, and 1 with no value); Young's modulus 14% low and 20% (32 cases); index 7% high and 11% (18 cases); dielectric constant κ 4% high and 24% (8 cases, and 2 with no value); Tauc gap 22% low and 29% (27 cases). Over amorphous materials of all sorts, they were 1% high and 2% for 50 bond lengths, and 1% high and 13% for 53 coordination numbers. Between like materials the Tauc gap did no better than predicting no change. There were too few cases to judge dielectric constant κ. No formation energy or thermal conductivity was compared.", "properties": {"density": {"bar": "met", "least_change_taken_as_resolved": "10%"}, "Young's modulus": {"bar": "missed, with an error in a change of 20%, against a bar of 13% and 44% for predicting no change", "least_change_taken_as_resolved": "22%"}, "refractive index": {"bar": "missed, with an error in a change of 11%, against a bar of 3.5% and 22% for predicting no change", "least_change_taken_as_resolved": "13%"}, "mean bond length": {"bar": "missed, with an error in a change of 2.7% among films, against a bar of 2% and 22% for predicting no change", "least_change_taken_as_resolved": "4%"}, "mean coordination number": {"bar": "missed, with an error in a change of 13% (15% among films), against a bar of 10% and 69% for predicting no change", "least_change_taken_as_resolved": "17%"}}, "failed": {"Tauc gap, between like materials": "an error in a change of 29%, against a bar of 9% and 24% for predicting no change"}}, "atoms_in_the_cell": {"Ge": 42, "Sb": 22, "Se": 18, "Te": 16}, "density_g_per_cm3": 5.434, "youngs_modulus_gpa": 35.411, "mean_coordination": 3.122, "mean_bond_length_angstrom": 2.636, "formation_energy_ev_per_atom": 0.025, "bulk_modulus_gpa": 24.669, "shear_modulus_gpa": 14.043, "failures": [], "structure_from_the_learned_potential": {"cubic_cell_side_angstrom": 14.099, "positions_angstrom": {"Ge": [[0.673, 5.831, 8.364], [9.825, 0.201, 6.68], [5.039, 9.34, 4.023], [6.088, 2.188, 11.773], [0.062, 8.22, 7.546], [10.01, 2.882, 13.231], [7.152, 4.267, 6.836], [9.81, 3.463, 1.633], [1.614, 6.745, 11.868], [5.193, 4.338, 3.342], [6.833, 8.354, 2.623], [12.047, 11.05, 7.235], [11.747, 0.71, 3.393], [3.088, 0.558, 7.989], [7.999, 11.194, 5.843], [1.997, 11.306, 1.461], [12.693, 12.516, 0.126], [4.983, 0.274, 12.814], [3.612, 0.558, 5.494], [7.062, 5.987, 3.34], [0.105, 13.968, 3.487], [3.273, 12.277, 5.067], [5.471, 11.176, 0.42], [3.63, 3.532, 14.085], [8.062, 2.026, 5.548], [8.506, 1.667, 11.619], [4.039, 10.899, 12.5], [10.493, 6.825, 2.927], [2.392, 8.171, 9.919], [6.607, 8.433, 9.078], [10.96, 4.217, 9.918], [4.257, 11.424, 2.884], [1.883, 9.511, 6.434], [1.762, 7.997, 13.966], [1.759, 10.376, 13.282], [4.72, 5.343, 10.182], [6.934, 9.179, 0.264], [0.561, 11.398, 11.195], [5.918, 0.94, 4.636], [0.666, 2.739, 5.98], [12.093, 10.597, 1.528], [12.34, 6.033, 13.173]], "Sb": [[3.664, 1.006, 0.965], [3.978, 12.968, 10.789], [0.625, 11.774, 5.375], [0.872, 13.67, 0.94], [7.167, 11.996, 10.08], [13.729, 4.017, 0.305], [8.823, 9.638, 9.98], [12.47, 1.904, 12.796], [5.995, 7.109, 12.942], [13.478, 0.813, 8.787], [4.108, 7.516, 1.0], [3.859, 11.028, 7.438], [6.023, 9.465, 6.551], [2.999, 5.069, 2.049], [0.219, 7.337, 1.976], [9.519, 11.178, 2.002], [11.808, 5.676, 5.709], [9.106, 13.161, 11.851], [11.777, 7.991, 0.805], [4.764, 8.814, 11.022], [1.929, 1.806, 3.854], [0.154, 10.04, 2.951]], "Se": [[13.39, 7.086, 11.354], [8.232, 6.007, 5.383], [12.369, 11.911, 11.958], [12.604, 8.181, 5.552], [5.88, 2.167, 2.471], [9.168, 9.71, 13.818], [1.06, 13.108, 7.765], [11.031, 0.018, 0.889], [13.054, 3.376, 10.605], [5.928, 3.9, 13.416], [9.027, 9.043, 3.581], [6.925, 6.064, 9.143], [3.217, 6.427, 8.353], [8.663, 5.644, 1.505], [13.109, 9.725, 9.049], [9.137, 1.844, 3.306], [11.961, 4.189, 2.372], [1.701, 2.611, 8.135]], "Te": [[9.929, 5.334, 12.139], [9.723, 9.596, 7.335], [7.328, 13.279, 7.541], [12.25, 1.997, 6.384], [7.093, 13.275, 13.983], [11.109, 13.077, 8.864], [11.164, 6.288, 8.41], [5.17, 2.755, 9.418], [10.644, 12.676, 4.618], [1.971, 4.049, 12.073], [6.578, 12.73, 3.556], [2.855, 7.987, 4.478], [4.619, 4.167, 5.832], [1.433, 13.978, 11.537], [9.161, 2.499, 9.235], [0.576, 5.313, 5.635]]}}, "structure_relaxed_by_dft": {"cubic_cell_side_angstrom": 14.109, "positions_angstrom": {"Ge": [[0.541, 5.899, 8.303], [9.7, 0.123, 6.825], [5.032, 9.454, 4.04], [6.242, 2.153, 11.613], [14.09, 8.273, 7.415], [9.798, 2.9, 13.418], [6.938, 4.618, 6.876], [9.954, 2.709, 2.453], [1.64, 6.68, 11.859], [5.216, 4.421, 3.311], [6.78, 8.416, 2.591], [12.004, 11.066, 7.132], [11.515, 0.628, 3.156], [3.104, 0.546, 7.983], [7.791, 10.987, 5.86], [2.079, 11.333, 1.413], [12.778, 12.376, 0.059], [5.197, 0.28, 12.759], [3.593, 0.637, 5.46], [7.062, 6.078, 3.314], [14.005, 14.05, 3.463], [3.18, 12.341, 5.09], [5.552, 11.317, 0.33], [3.721, 3.536, 13.931], [7.856, 2.135, 6.114], [8.666, 1.772, 11.466], [4.233, 10.848, 12.382], [10.45, 6.705, 2.937], [2.491, 8.125, 9.938], [6.875, 8.342, 9.053], [10.953, 4.301, 9.865], [4.12, 11.463, 2.976], [1.839, 9.594, 6.387], [1.818, 8.017, 13.903], [1.946, 10.402, 13.23], [4.504, 5.192, 10.2], [6.984, 9.28, 0.234], [0.748, 11.351, 11.174], [5.949, 0.962, 4.593], [0.588, 2.748, 6.062], [12.204, 10.421, 1.449], [12.329, 5.93, 13.12]], "Sb": [[3.903, 1.057, 0.901], [4.099, 12.969, 10.76], [0.506, 11.979, 5.317], [0.845, 13.661, 0.98], [7.283, 11.822, 10.181], [13.595, 3.887, 0.398], [9.12, 9.553, 10.083], [12.297, 1.93, 12.778], [6.171, 7.176, 12.954], [13.48, 0.785, 8.893], [4.154, 7.511, 0.911], [3.777, 11.063, 7.456], [5.803, 9.227, 6.621], [3.073, 5.077, 1.885], [0.314, 7.32, 1.928], [9.61, 11.035, 1.9], [11.731, 5.765, 5.592], [9.261, 13.272, 11.658], [11.806, 7.815, 0.824], [4.929, 8.728, 10.945], [1.765, 1.838, 3.889], [0.255, 10.009, 2.943]], "Se": [[13.418, 7.124, 11.372], [7.848, 6.513, 5.538], [12.528, 11.836, 11.891], [12.608, 8.281, 5.42], [5.992, 2.235, 2.442], [9.263, 9.659, 13.736], [0.978, 13.103, 7.787], [11.034, 13.927, 0.787], [13.004, 3.388, 10.633], [5.995, 3.912, 13.222], [9.027, 9.017, 3.548], [6.842, 5.865, 9.159], [3.159, 6.354, 8.326], [8.716, 5.429, 1.722], [13.09, 9.772, 8.97], [9.469, 3.35, 4.834], [12.066, 4.109, 2.545], [1.698, 2.603, 8.18]], "Te": [[9.885, 5.29, 12.111], [9.686, 9.581, 7.304], [7.255, 13.036, 7.616], [12.263, 1.979, 6.569], [7.334, 13.282, 13.877], [11.125, 13.019, 8.861], [11.12, 6.382, 8.339], [5.198, 2.666, 9.29], [10.404, 12.768, 4.582], [1.935, 3.968, 12.001], [6.425, 12.793, 3.354], [2.811, 8.036, 4.502], [4.423, 4.327, 5.756], [1.575, 13.943, 11.591], [9.225, 2.567, 9.039], [0.537, 5.319, 5.604]]}}, "run_times": ["melt and quench on a learned NEP in LAMMPS, and an anneal on PET-MAD-S 1.6, 6 runs (98 to 102 atoms): 871 to 1,323 s each on 4 vCPUs (AMD EPYC).", "r²SCAN+rVV10 relaxation in VASP, 6 runs (98 to 102 atoms): 600 to 1,154 s each on 16 vCPUs (AMD EPYC, Intel Xeon).", "r²SCAN response to a field in VASP, 2 runs (98 to 102 atoms): 3,717 to 5,495 s each on 16 vCPUs (AMD EPYC).", "r²SCAN+rVV10 force constants in VASP, 2 runs (98 to 102 atoms): 469 to 543 s each on 16 vCPUs (AMD EPYC, Intel Xeon).", "r²SCAN+rVV10 elastic constants in VASP, 6 runs (98 to 102 atoms): 734 to 1,063 s each on 16 vCPUs (AMD EPYC, Intel Xeon).", "HSE06 levels in VASP, 4 runs (98 to 102 atoms): 64 to 310 s each on 16 vCPUs (AMD EPYC, Intel Xeon).", "r²SCAN optical spectrum in VASP, 4 runs (98 to 102 atoms): 403 to 625 s each on 16 vCPUs (AMD EPYC, Intel Xeon).", "r²SCAN response to a field in VASP, with no result, 2 runs: 36 to 60 s each on 16 vCPUs (AMD EPYC, Intel Xeon)."]}